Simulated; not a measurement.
{"formula": "SrHfBi3", "space_group": "Pbcm", "property": "electric field gradients and quadrupole couplings", "method": {"name": "r²SCAN+rVV10", "program": "dft", "known_error": "In our tests on 74 crystals, 83 quadrupole couplings of various elements lay typically 10% from the measured ones, and within 25% four times in five, though small ones can be far off."}, "notes": ["The gradients are for atoms at rest. Vzz is the tensor's principal value of largest size. A coupling is the size of eQVzz/h, for the isotope's tabulated quadrupole moment Q (Stone, IAEA, INDC(NDS)-0833, 2021, and for Bi arXiv:2503.19488). A site's number counts its element's sites in the structure's order. The gradients are calculated with harder PAW data than usual, which can change the gradients at elements other than Bi by about a tenth.", "Spin–orbit coupling is left out, which can move the gradients at and beside Hf and Bi. In our tests it moved some heavy elements' by next to nothing, and Bi's in Bi₂Se₃ by over half."], "caution": "Some of these results are doubtful; see the notes after them.", "values": {"sites": {"Sr": {"Vzz_1e21_V_per_m2": -1.63, "asymmetry": 0.08, "isotope": "87Sr", "quadrupole_coupling_size_MHz": 12.0, "highest_NQR_line_MHz": 2.0}, "Hf": {"Vzz_1e21_V_per_m2": -15.4, "asymmetry": 0.02, "isotope": "177Hf", "quadrupole_coupling_size_MHz": 1255, "highest_NQR_line_MHz": 269}, "Bi1": {"Vzz_1e21_V_per_m2": -96.9, "asymmetry": 0.03, "Vzz_axis": "along a", "isotope": "209Bi", "quadrupole_coupling_size_MHz": 989, "highest_NQR_line_MHz": 165}, "Bi2": {"Vzz_1e21_V_per_m2": 68.1, "asymmetry": 0.16, "Vzz_axis": "at 87° to its shortest bond (to Hf)", "isotope": "209Bi", "quadrupole_coupling_size_MHz": 695, "highest_NQR_line_MHz": 116}, "Bi3": {"Vzz_1e21_V_per_m2": 35.3, "asymmetry": 0.28, "Vzz_axis": "at 56° to its shortest bond (to Hf)", "isotope": "209Bi", "quadrupole_coupling_size_MHz": 360, "highest_NQR_line_MHz": 59.6}}}, "structure": {"cell": {"a": 14.434, "b": 6.569, "c": 6.603}, "sites": [["Sr", "4d", 0.1862, 0.017, 0.25], ["Hf", "4c", 0.5888, 0.25, 0], ["Bi", "4c", 0.9949, 0.25, 0], ["Bi", "4d", 0.2782, 0.5124, 0.25], ["Bi", "4d", 0.4262, 0.1222, 0.25]], "relaxed_in": "r²SCAN+rVV10", "starting_structure": "a calculated one from the Alexandria database"}, "ground_state": {"method": "r²SCAN+rVV10", "program": "dft", "energy_above_hull_meV_per_atom": 22, "magnetic_order": "none"}, "notes_on_the_results": {"notes": ["By Löwdin's projections, Bi1's p orbital along the axis of Vzz holds 1.43 electrons, and the two across it 0.96 each on average; Bi2's p orbital along the axis of Vzz holds 1.03 electrons, and the two across it 1.30 each on average; Bi3's p orbital along the axis of Vzz holds 1.06 electrons, and the two across it 1.20 each on average. These counts move charge from anions to cations, so they compare only between sites with like neighbours, and to about 0.03 electron. In our tests such counts followed large changes of a gradient, but not always those of about 10%.", "At Sr and Hf, a coarser mesh of k-points may change the gradient by up to a quarter, or by 0.04 × 10²¹ V/m² where it is small."]}, "run_times": {"this_property": ["r²SCAN+rVV10 single point with electric field gradients, 2 runs (20 atoms, 800 eV cutoff): 2.1 min (168 k-points) and 2.4 min (294 k-points) on 16 vCPUs.", "r²SCAN+rVV10 single point (20 atoms, 168 k-points): 97 s on 16 vCPUs (Intel Xeon).", "Together these used 98 vCPU-minutes."]}}